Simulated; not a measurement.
{"formula": "LaInSnBi", "space_group": "Pmmm", "property": "plasma frequency and Fermi velocity", "method": {"name": "r²SCAN+rVV10", "program": "The DFT code and BoltzTraP2 26.3.1", "known_error": "In our tests on 28 metals, its plasma frequencies missed the measured ones by 13% in the median and were mostly too high, most of all in the magnets Fe and FeSn, at 1.7 and 2.6 times the measured."}, "notes": ["BoltzTraP2 interpolated the bands from 5488 irreducible k-points. The sums over the Fermi surface are at 300 K, without spin–orbit coupling. The plasma frequency is Drude's, unscreened. All electrons are taken to have one mean free path λ, which isn't calculated. Correlations that make electrons heavier are left out."], "values": {"plasma_frequency_eV": 6.55, "rms_fermi_velocity_1e5_m_per_s": 9.97, "resistivity_times_mean_free_path_1e-16_ohm_m2": 12.1, "lowest_plasma_frequency_eV": 5.34, "highest_plasma_frequency_eV": 7.46, "resistivity_times_mean_free_path_along_best_axis_1e-16_ohm_m2": 9.45, "resistivity_times_mean_free_path_along_worst_axis_1e-16_ohm_m2": 17.1}, "structure": {"cell": {"a": 4.729, "b": 4.873, "c": 4.912}, "sites": [["La", "1a", 0, 0, 0], ["In", "1g", 0, 0.5, 0.5], ["Sn", "1d", 0.5, 0, 0.5], ["Bi", "1f", 0.5, 0.5, 0]], "relaxed_in": "r²SCAN+rVV10", "starting_structure": "a calculated one from the Alexandria database"}, "ground_state": {"method": "r²SCAN+rVV10", "program": "dft", "energy_above_hull_meV_per_atom": 24, "magnetic_order": "none"}, "notes_on_the_results": {"notes": ["The plasma frequency is 7.46 eV along c, 6.67 along b and 5.34 along a, with a root mean square of 6.55. On their own k-mesh, these sums have 0.47 states per eV and atom at the Fermi level.", "The resistivity times λ is 9.45 × 10⁻¹⁶ Ω m² along c, 11.8 along b and 17.1 along a, with a harmonic mean of 12.1."]}, "run_times": {"this_property": ["r²SCAN+rVV10 single point with band energies (4 atoms, 392 k-points, bands at 123 k-points): 8 s on 4 vCPUs (AMD EPYC).", "r²SCAN+rVV10 single point with band energies, 9 runs (4 atoms, 392 k-points): from 5 s (bands at 305 k-points) to 26 s (bands at 2,744 k-points) on 16 vCPUs (AMD EPYC), summing to 96 s.", "BoltzTraP2, band interpolation and Boltzmann transport, 4 runs (4 atoms, 4 bands): from 10 s (123 irreducible k-points) to 23 s (2,000 irreducible k-points) on 4 vCPUs (AMD EPYC), summing to 55 s.", "BoltzTraP2, band interpolation and Boltzmann transport (4 atoms, 4 bands, 5,488 irreducible k-points): 1.9 min on 32 vCPUs (AMD EPYC).", "Together these used 90 vCPU-minutes."]}}